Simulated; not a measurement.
{"material": "amorphous Si₅₂B₄₈ oxynitride with 21% N", "family": "silicate glasses and oxynitrides", "design": {"base": "B", "second": "Si", "second_percent": 52, "third": null, "third_percent": 0, "fourth": null, "fourth_percent": 0, "nitrogen": 21}, "nominal_atomic_percent": {"B": 18.51, "N": 12.9, "O": 48.53, "Si": 20.06}, "method": "One cell of this glass, which learned potentials quenched from the melt and DFT then relaxed. One cell's values scatter about the glass's. Springs kept the hot anions from pairing. So fast a quench leaves more disorder than a real glass has, and the composition may really crystallise or unmix. VASP then calculated the cells in r²SCAN+rVV10 at one k-point, without spin. A learned potential proposes how the ions follow a strain or a field, and directions in which it slides are pinned. That can leave one cell's modulus a fifth too high. The moduli are Voigt's averages, an upper bound. Neighbours are counted within 1.32 times the cation's usual distance to its three nearest anions, and their means are over the cations. The mean bond length averages each kind of bond's median. The formation energy is from the elements' crystals and molecules, with no correction. The electrons' responses are plain r²SCAN's. The spectrum is of independent electrons on a finer mesh, with the empty bands raised by HSE06's shift. Tauc's line is fitted where α is 30,000 to 200,000 per cm, and no gap is given where it ends well below the cells' lowest transitions. The index is at 633 nm, from ε∞ in a finite field, with that spectrum's dispersion.", "check_against_measurements": {"summary": "Against measurements on dense films and bulk glasses of oxides and oxynitrides, this method's mean error, and its root-mean-square error in a change, were: density 1% low and 5% (45 cases); Young's modulus 18% low and 21% (29 cases); index 1% high and 3% (34 cases); dielectric constant κ 3% low and 37% (76 cases); Tauc gap 13% low and 23% (31 cases, and 1 with no value). Over amorphous materials of all sorts, they were 1% high and 2% for 50 bond lengths, and 1% high and 13% for 53 coordination numbers. No formation energy or thermal conductivity was compared.", "properties": {"density": {"bar": "met", "least_change_taken_as_resolved": "12%"}, "Young's modulus": {"bar": "missed, with an error in a change of 21% (23% among films), against a bar of 11% and 64% for predicting no change", "least_change_taken_as_resolved": "26%"}, "refractive index": {"bar": "missed, with an error in a change of 4.1% among films, against a bar of 3.5% and 19% for predicting no change", "least_change_taken_as_resolved": "7%"}, "dielectric constant κ": {"bar": "missed, with an error in a change of 37% (45% among films), against a bar of 15% and 90% for predicting no change", "least_change_taken_as_resolved": "57%"}, "Tauc gap": {"bar": "missed, with an error in a change of 23%, against a bar of 9% and 39% for predicting no change", "least_change_taken_as_resolved": "26%"}, "mean bond length": {"bar": "missed, with an error in a change of 2.7% among films, against a bar of 2% and 22% for predicting no change", "least_change_taken_as_resolved": "4%"}, "mean coordination number": {"bar": "missed, with an error in a change of 13% (15% among films), against a bar of 10% and 69% for predicting no change", "least_change_taken_as_resolved": "17%"}}}, "caution": "Some of these results are doubtful; see the notes after them.", "atoms_in_the_cell": {"B": 19, "N": 13, "O": 49, "Si": 20}, "density_g_per_cm3": 2.096, "youngs_modulus_gpa": 49.177, "mean_coordination": 3.462, "mean_bond_length_angstrom": 1.543, "formation_energy_ev_per_atom": -2.289, "static_dielectric_constant": 4.103, "refractive_index": 1.541, "tauc_gap_ev": 6.503, "bulk_modulus_gpa": 34.215, "shear_modulus_gpa": 19.508, "electronic_dielectric_constant": 2.339, "hse06_gap_between_levels_at_gamma_ev": 5.155, "failures": [], "structure_from_the_learned_potential": {"cubic_cell_side_angstrom": 11.156, "positions_angstrom": {"B": [[0.139, 1.104, 11.116], [3.373, 0.951, 8.39], [5.878, 8.665, 10.954], [5.358, 8.321, 2.168], [10.694, 1.22, 2.614], [1.082, 8.052, 2.38], [6.754, 6.631, 0.687], [1.264, 0.569, 2.195], [1.612, 2.725, 6.592], [7.565, 5.285, 3.024], [4.921, 1.612, 0.788], [1.228, 3.514, 4.127], [10.596, 3.484, 5.853], [8.713, 7.087, 3.888], [3.176, 5.581, 1.486], [6.634, 0.019, 10.743], [6.467, 3.919, 7.487], [6.645, 0.628, 4.711], [4.831, 5.001, 6.233]], "N": [[2.411, 0.072, 8.409], [7.511, 6.279, 4.039], [4.244, 2.409, 1.514], [2.624, 6.638, 9.851], [5.774, 4.011, 8.698], [7.274, 1.93, 4.569], [0.791, 3.17, 5.448], [0.232, 1.16, 1.331], [5.545, 3.651, 6.357], [6.706, 9.748, 10.518], [7.969, 3.93, 2.834], [0.152, 0.94, 9.867], [6.219, 7.888, 1.045]], "O": [[4.861, 3.211, 3.939], [4.31, 1.853, 8.408], [7.304, 5.685, 1.624], [5.559, 0.741, 0.058], [2.381, 4.832, 0.631], [10.338, 3.953, 7.116], [10.889, 11.009, 7.47], [6.902, 3.614, 0.071], [5.33, 7.736, 3.386], [6.633, 8.273, 5.597], [0.541, 0.627, 3.403], [0.456, 4.453, 3.443], [0.115, 8.421, 1.488], [9.36, 6.337, 7.03], [1.141, 6.798, 2.88], [7.087, 10.558, 4.292], [0.261, 5.448, 10.121], [2.052, 8.905, 2.795], [5.404, 0.888, 5.292], [2.932, 2.964, 6.667], [0.277, 8.087, 9.995], [9.433, 9.482, 0.079], [4.762, 8.282, 10.295], [3.736, 4.984, 2.559], [9.453, 4.305, 0.538], [5.161, 5.999, 5.362], [0.898, 2.128, 7.576], [10.594, 8.567, 6.782], [9.759, 6.427, 3.297], [9.02, 4.982, 9.256], [7.901, 0.511, 10.441], [0.223, 6.409, 5.323], [0.769, 6.603, 7.829], [4.565, 9.454, 1.95], [8.791, 8.411, 4.217], [8.959, 9.663, 8.725], [2.616, 9.116, 0.236], [2.904, 3.892, 9.18], [9.493, 1.712, 2.954], [3.938, 5.129, 7.202], [4.628, 5.004, 10.814], [8.611, 10.107, 6.259], [6.831, 6.119, 10.57], [2.301, 2.958, 3.475], [7.748, 4.207, 7.146], [9.528, 3.434, 4.985], [9.53, 6.857, 0.067], [2.482, 0.081, 1.88], [3.501, 6.904, 1.186]], "Si": [[3.733, 3.353, 2.796], [10.823, 6.992, 6.721], [7.977, 4.135, 1.134], [0.841, 0.706, 8.355], [6.093, 7.065, 4.643], [2.965, 9.696, 1.724], [6.07, 4.65, 10.204], [5.701, 2.523, 5.095], [9.874, 5.4, 10.558], [3.973, 3.521, 7.911], [3.074, 4.992, 10.308], [9.116, 4.854, 7.646], [0.092, 5.981, 3.773], [8.604, 2.702, 3.899], [3.354, 7.741, 10.914], [8.386, 10.083, 10.159], [0.999, 6.737, 9.407], [9.804, 9.861, 7.34], [10.44, 8.223, 0.124], [7.774, 9.346, 5.125]]}}, "structure_relaxed_by_dft": {"cubic_cell_side_angstrom": 11.115, "positions_angstrom": {"B": [[0.133, 1.023, 11.06], [3.347, 0.917, 8.372], [5.891, 8.657, 10.903], [5.386, 8.3, 2.152], [10.659, 1.191, 2.579], [1.11, 8.019, 2.361], [6.75, 6.606, 0.682], [1.293, 0.579, 2.202], [1.604, 2.721, 6.617], [7.531, 5.224, 3.041], [4.882, 1.655, 0.773], [1.239, 3.478, 4.145], [10.551, 3.441, 5.844], [8.676, 7.032, 3.864], [3.15, 5.605, 1.513], [6.617, 0.058, 10.713], [6.431, 3.895, 7.462], [6.586, 0.586, 4.678], [4.784, 4.969, 6.217]], "N": [[2.371, 0.06, 8.36], [7.484, 6.221, 4.044], [4.161, 2.473, 1.435], [2.62, 6.63, 9.811], [5.746, 3.967, 8.677], [7.244, 1.876, 4.56], [0.793, 3.137, 5.464], [0.258, 1.12, 1.307], [5.505, 3.616, 6.337], [6.706, 9.754, 10.465], [7.943, 3.876, 2.831], [0.05, 0.811, 9.815], [6.239, 7.874, 1.029]], "O": [[4.902, 3.202, 3.868], [4.287, 1.822, 8.423], [7.261, 5.642, 1.63], [5.547, 0.762, 0.094], [2.351, 4.846, 0.66], [10.281, 3.942, 7.092], [10.836, 11.038, 7.345], [6.865, 3.568, 0.078], [5.321, 7.688, 3.356], [6.604, 8.207, 5.59], [0.555, 0.661, 3.404], [0.456, 4.407, 3.453], [0.138, 8.42, 1.485], [9.317, 6.331, 6.968], [1.146, 6.747, 2.825], [7.01, 10.475, 4.249], [0.271, 5.445, 10.093], [2.088, 8.86, 2.785], [5.335, 0.871, 5.25], [2.932, 2.935, 6.662], [0.267, 8.08, 9.952], [9.401, 9.481, 0.099], [4.77, 8.268, 10.252], [3.713, 5.001, 2.583], [9.417, 4.29, 0.536], [5.103, 5.949, 5.325], [0.903, 2.174, 7.646], [10.559, 8.562, 6.756], [9.719, 6.372, 3.256], [8.988, 5.007, 9.216], [7.893, 0.572, 10.427], [0.228, 6.423, 5.272], [0.758, 6.583, 7.79], [4.598, 9.441, 1.933], [8.747, 8.362, 4.178], [8.959, 9.697, 8.69], [2.627, 9.121, 0.233], [2.88, 3.863, 9.183], [9.434, 1.644, 2.895], [3.914, 5.107, 7.209], [4.606, 4.993, 10.786], [8.555, 10.073, 6.214], [6.818, 6.081, 10.525], [2.324, 2.941, 3.502], [7.7, 4.215, 7.114], [9.499, 3.353, 4.963], [9.496, 6.847, 0.089], [2.522, 0.101, 1.918], [3.497, 6.913, 1.184]], "Si": [[3.724, 3.363, 2.777], [10.786, 6.987, 6.675], [7.941, 4.102, 1.136], [0.812, 0.702, 8.322], [6.056, 7.01, 4.623], [2.997, 9.679, 1.729], [6.044, 4.622, 10.179], [5.677, 2.499, 5.063], [9.842, 5.394, 10.527], [3.953, 3.489, 7.921], [3.049, 4.983, 10.295], [9.069, 4.858, 7.609], [0.098, 5.947, 3.734], [8.576, 2.632, 3.874], [3.355, 7.74, 10.863], [8.384, 10.111, 10.126], [0.999, 6.735, 9.365], [9.768, 9.867, 7.281], [10.404, 8.218, 0.135], [7.727, 9.286, 5.088]]}}, "notes_on_the_results": {"known_limit": "Over the 6 cells of amorphous Si₅₂B₄₈ oxynitride with 21% N, 17 of the 112 B atoms have only two neighbours. The learned potential's fast quench often leaves such atoms, so boron's coordination here, and the properties that depend on it, needn't be a real glass's."}, "run_times": ["melt and quench on the learned potential PET-MAD-S 1.6 (with VASP's single points, to correct its pressure), 6 runs (99 to 101 atoms): 6,004 to 6,254 s each on 4 vCPUs (AMD EPYC).", "r²SCAN+rVV10 relaxation in VASP, 6 runs (99 to 101 atoms): 400 to 600 s each on 16 vCPUs (AMD EPYC).", "r²SCAN response to a field in VASP, 4 runs (99 to 101 atoms): 588 to 1,836 s each on 16 vCPUs (AMD EPYC, Intel Xeon).", "r²SCAN response to a field in VASP (again, by damped steps, as the Born charges had missed their sum rule), 3 runs (101 atoms): 1,194 to 2,516 s each on 16 vCPUs (AMD EPYC).", "r²SCAN+rVV10 force constants in VASP, 4 runs (99 to 101 atoms): 458 to 644 s each on 16 vCPUs (AMD EPYC).", "r²SCAN+rVV10 elastic constants in VASP, 6 runs (99 to 101 atoms): 647 to 1,406 s each on 16 vCPUs (AMD EPYC, Intel Xeon).", "HSE06 levels in VASP, 4 runs (99 to 101 atoms): 114 to 175 s each on 16 vCPUs (AMD EPYC, Intel Xeon).", "r²SCAN optical spectrum in VASP, 4 runs (99 to 101 atoms): 310 to 719 s each on 16 vCPUs (AMD EPYC, Intel Xeon)."]}